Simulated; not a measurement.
{"formula": "B2AsP", "space_group": "P-4m2", "property": "second-order optical susceptibility", "method": {"name": "r²SCAN perturbation theory to third order, for the electrons at low frequency with the ions held", "program": "The DFT code, with our own scripts for the figures over directions", "known_error": "In our tests on CdTe, ZnGeP₂, GaAs and ZnO, whose gaps in r²SCAN are under 1.5 eV, the largest entries were 1.2, 1.2, 1.35 and 3.2 times those measured with infrared light (ZnO's by Zu et al., arXiv:2304.14532), and a smaller entry was far rougher."}, "notes": ["The response has local fields but no excitons, and keeps r²SCAN's own gap, which is about 1.3 eV on its k-mesh, though a mesh can miss the band edges.", "d is half of χ⁽²⁾, in Voigt's notation with x, y and z along a, b and c. Symmetry, and Kleinman's at low frequency, gives the entries that aren't listed, and all change sign in the inverted crystal.", "A powder's d is Kurtz and Perry's root mean square over orientations, which ignores phase matching. The largest d is a size, without its sign.", "Miller's ratio is the powder's d over the cube of the mean linear susceptibility.", "A direction in square brackets is a lattice vector's.", "The remaining notes are on the crystal's structure and ground state.", "The gap in r²SCAN is typically 20 to 30% too narrow, by our tests."], "values": {"powder_d_pm_per_V": 8.07, "largest_d_with_pump_and_harmonic_polarised_alike_pm_per_V": 11.0, "light_polarised_for_that_d": "along [201]", "d_pm_per_V": {"d31": -9.55}, "refractive_indices_for_light_polarised": {"across c": 3.01, "along c": 3.018}, "miller_ratio_pm_per_V": 0.015}, "structure": {"cell": {"a": 3.293, "c": 4.661}, "sites": [["B", "2g", 0, 0.5, 0.2624], ["As", "1a", 0, 0, 0], ["P", "1c", 0.5, 0.5, 0.5]], "relaxed_in": "r²SCAN", "starting_structure": "a calculated one from the Alexandria database"}, "ground_state": {"method": "r²SCAN", "program": "dft", "energy_above_hull_meV_per_atom": 29, "magnetic_order": "none"}, "run_times": {"this_property": ["r²SCAN DFPT Raman tensors and χ⁽²⁾ with their ground state (4 atoms, 245 k-points, 4,693-point k-mesh for the density and further k-points of its own for the field's response): 1.9 min on 16 vCPUs (AMD EPYC)."]}}